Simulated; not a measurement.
{"formula": "YAg4Au", "space_group": "F-43m", "property": "Mössbauer parameters", "of": {"nucleus": "197Au"}, "method": {"name": "r²SCAN", "program": "dft", "known_error": "In our tests on ten salts, and no alloy, its splittings missed the measured ones by 0.4 mm/s on average, and by as much where they were small."}, "notes": ["The parameters are for atoms at rest. They are calculated with harder PAW data than usual. Velocities are for the γ ray of 77.3 keV.", "The values leave out spin–orbit coupling."], "structure": {"cell": {"a": 7.724}, "sites": [["Y", "4a", 0, 0, 0], ["Ag", "16e", 0.6246, 0.6246, 0.6246], ["Au", "4c", 0.25, 0.25, 0.25]], "relaxed_in": "r²SCAN", "starting_structure": "a calculated one from the Alexandria database"}, "values": {"sites": {"Au": {"isomer_shift_mm_per_s": null, "quadrupole_splitting_mm_per_s": 0}}}, "ground_state": {"method": "r²SCAN", "program": "dft", "energy_above_hull_meV_per_atom": 88, "magnetic_order": "none"}, "notes_on_the_results": {"notes": ["At Au the isomer shift comes out as +1.60 mm/s.", "By Löwdin's projections, Au's d orbitals hold 9.74 electrons. These counts move charge from anions to cations, so they compare only between sites with like neighbours, and to about 0.03 electron.", "The isomer shift is against a source in Pt, from the density at the nucleus by a straight line that is fitted to the measured shifts of 12 sites. It misses those by nearly a fifth of their range, so the shift isn't given as a value."]}, "run_times": {"this_property": ["r²SCAN single point with electric field gradients, 2 runs (6 atoms, 800 eV cutoff): 75 s (12×12×12 k-mesh) and 1.9 min (15×15×15 k-mesh) on 4 vCPUs (Intel Xeon).", "r²SCAN single point (6 atoms, 9×9×9 k-mesh): 15 s on 4 vCPUs (Intel Xeon).", "Together these used 14 vCPU-minutes."]}}